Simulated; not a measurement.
{"formula": "LiMnO4·3H2O", "space_group": "P6_3mc", "property": "electric field gradients and quadrupole couplings", "method": {"name": "r²SCAN+rVV10", "program": "dft", "known_error": "In our tests on 74 crystals, 83 quadrupole couplings of various elements lay typically 10% from the measured ones, and within 25% four times in five, though small ones can be far off."}, "notes": ["The gradients are for atoms at rest. Vzz is the tensor's principal value of largest size. A coupling is the size of eQVzz/h, for the isotope's tabulated quadrupole moment Q (Stone, IAEA, INDC(NDS)-0833, 2021). A site's number counts its element's sites in the structure's order.", "Our tests had no ²H. Where water or a CH₃, NH₃ or NH₄ group turns, a measured coupling is an average, and can be far smaller.", "The remaining notes are on the crystal's structure and ground state.", "The gap in r²SCAN+rVV10 is typically 20 to 30% too narrow, by our tests."], "values": {"sites": {"Li": {"Vzz_1e21_V_per_m2": 0.038, "asymmetry": 0.0, "isotope": "7Li", "quadrupole_coupling_size_MHz": 0.037, "highest_NQR_line_MHz": 0.018}, "Mn": {"Vzz_1e21_V_per_m2": -0.3, "asymmetry": 0.0, "Vzz_axis": "along c (towards a neighbouring O)", "isotope": "55Mn", "quadrupole_coupling_size_MHz": 2.41, "highest_NQR_line_MHz": 0.723}, "O1": {"Vzz_1e21_V_per_m2": 4.44, "asymmetry": 0.0, "isotope": "17O", "quadrupole_coupling_size_MHz": 2.75, "highest_NQR_line_MHz": 0.825}, "O2": {"Vzz_1e21_V_per_m2": -14.5, "asymmetry": 0.78, "isotope": "17O", "quadrupole_coupling_size_MHz": 8.96, "highest_NQR_line_MHz": 2.46}, "O3": {"Vzz_1e21_V_per_m2": 5.11, "asymmetry": 0.17, "isotope": "17O", "quadrupole_coupling_size_MHz": 3.16, "highest_NQR_line_MHz": 0.943}, "H": {"Vzz_1e21_V_per_m2": 3.87, "asymmetry": 0.12, "isotope": "2H", "quadrupole_coupling_size_MHz": 0.267, "highest_NQR_line_MHz": 0.208}}}, "structure": {"cell": {"a": 7.6, "c": 5.236}, "sites": [["Li", "2a", 0, 0, 0], ["Mn", "2b", "1/3", "2/3", 0.2407], ["O", "2b", "1/3", "2/3", 0.9378], ["O", "6c", 0.1233, 0.8767, 0.7491], ["O", "6c", 0.4481, 0.5519, 0.3411], ["H", "12d", 0.0663, 0.3357, 0.763]], "relaxed_in": "r²SCAN+rVV10", "starting_structure": "a calculated one from the Materials Project"}, "ground_state": {"method": "r²SCAN+rVV10", "program": "dft", "energy_above_hull_meV_per_atom": 46, "magnetic_order": "none"}, "notes_on_the_results": {"notes": ["By Löwdin's projections, Mn's d orbitals hold 5.16 electrons, and dxy + dx²−y² − (dxz + dyz)/2 − dz² is −0.02, with z along the axis of Vzz. These counts move charge from anions to cations, so they compare only between sites with like neighbours, and to about 0.03 electron. A positive imbalance makes Vzz more positive, but uneven p orbitals, which aren't counted, often outweigh it."]}, "run_times": {"this_property": ["r²SCAN+rVV10 single point with electric field gradients (30 atoms, 175 k-points): 10 s on 16 vCPUs (AMD EPYC).", "r²SCAN+rVV10 single point (30 atoms, 175 k-points): 15 s on 16 vCPUs (AMD EPYC).", "Together these used 6.7 vCPU-minutes."]}}